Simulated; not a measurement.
{"formula": "PbMoO4", "space_group": "I4_1/a", "property": "the optical frequencies, with the atoms that move in each", "method": {"name": "lattice dynamics at Γ, starting from the crystal as relaxed in rVV10", "program": "VASP 6.6.1", "run_in": "rVV10", "as_run": ["VASP calculated the vibrations at Γ from displacements in rVV10, for the relaxed crystal."], "in_general": "The harmonic frequencies at the zone centre of the primitive cell are calculated in the ground state's own method and magnetic order, for a metal or an insulator. They leave out the longitudinal shift, anharmonicity and the rest of the zone, so they can't show that a crystal is stable. Against 15 or more crystals' measurements, r²SCAN's and HSE06's highest frequency was typically 2 or 3% off, more if soft. Our DFT code gives the force constants, or VASP the forces on displaced atoms, from which our own scripts take them. The scripts impose the crystal's symmetry and the acoustic sum rule, and find the modes."}, "notes": ["VASP calculated the vibrations at Γ from displacements in rVV10, for the relaxed crystal."], "values": {"lowest_optical_vibration_at_Γ_in_cm⁻¹": 66, "highest_vibration_at_Γ_without_the_longitudinal_shift_in_cm⁻¹": 836}, "structure": {"origin_choice": 2, "cell": {"a": 5.499, "c": 12.199}, "sites": [["Pb", "4a", 0, 0.25, 0.125], ["Mo", "4b", 0, 0.25, 0.625], ["O", "16f", 0.1396, 0.0156, 0.7065]], "relaxed_in": "rVV10", "starting_structure": "a measured one from the Crystallography Open Database"}, "notes_on_the_results": {"notes": ["Optical vibrations at Γ in cm⁻¹, each with the element that has the largest share of its kinetic energy: 66 (×2, 97% Pb), 74 (78% Pb), 78 (43% Pb), 87 (55% Mo), 94 (×2, 42% Pb), 107 (×2, 98% O), 112 (×2, 50% Mo), 172 (100% O), 195 (×2, 82% O), 206 (100% O), 246 (85% O), 288 (×2, 82% O), 305 (100% O), 306 (100% O), 339 (96% O), 345 (×2, 92% O), 358 (96% O), 374 (100% O), 724 (×2, 77% O), 728 (81% O), 729 (×2, 77% O), 746 (75% O), 835 (100% O), 836 (100% O). In a polar crystal these are the transverse frequencies.", "Each element's frequency in cm⁻¹, if one of its atoms moved in every primitive cell, all in step, with the other atoms held, as a root mean square over sites and directions: Pb 70, Mo 372 and O 457. The root mean square of all the frequencies at Γ, with the three acoustic ones as zero, is 404 cm⁻¹."]}, "run_times": {"this_calculation": ["VASP, rVV10 forces in one displaced cell for Γ phonons, 10 runs (12 atoms, 75 k-points): 2.4 to 4.7 min each on 16 vCPUs, summing to 31 min."]}}